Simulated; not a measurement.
{"formula": "Na2LaScTe4", "space_group": "P2/m", "property": "Bader charges", "method": {"name": "r²SCAN+rVV10, with Bader's analysis of the density", "program": "our DFT code", "known_error": "In our tests on over 100 crystals, our DFT code's and VASP's mean charges of an element differed by 0.01 e in the median, and by about 0.3 e at most, in perchlorates, where our DFT code's match a calculation with all the electrons."}, "notes": ["A Bader charge is not an oxidation state: in a salt it's usually smaller, and in an alloy it also counts how the atoms share the space.", "Our own script averages the atoms' charges, and gives any maximum of the density on a bond between two like atoms of a non-metal or metalloid to those atoms.", "The values leave out spin–orbit coupling.", "The remaining notes are on the crystal's structure and ground state.", "The gap in r²SCAN+rVV10 is typically 20 to 30% too narrow, by our tests.", "With spin–orbit coupling a gap in r²SCAN+rVV10 is usually too narrow, so it needn't be nearer the real one than the gap without."], "structure": {"cell": {"a": 7.679, "b": 4.417, "c": 7.837, "beta": 108.94}, "sites": [["Na", "1a", 0, 0, 0], ["Na", "1e", 0.5, 0.5, 0], ["La", "1f", 0, 0.5, 0.5], ["Sc", "1g", 0.5, 0, 0.5], ["Te", "2m", 0.2674, 0, 0.7392], ["Te", "2n", 0.2765, 0.5, 0.2723]], "relaxed_in": "r²SCAN+rVV10", "starting_structure": "a calculated one from the Alexandria database"}, "values": {"mean_charges_e": {"Na": 0.85, "La": 1.73, "Sc": 1.73, "Te": -1.29}, "mean_basin_volumes_Å3": {"Na": 10.2, "La": 22.9, "Sc": 12.4, "Te": 48.9}}, "ground_state": {"method": "r²SCAN+rVV10", "program": "our DFT code", "energy_above_hull_meV_per_atom": 29, "magnetic_order": "none"}, "run_times": {"this_property": ["Our DFT code, r²SCAN+rVV10 single point with Bader charges (8 atoms, 144 k-points): 53 s on 4 vCPUs (Intel Xeon)."]}}